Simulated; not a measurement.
{"formula": "Cs3SrCr2Cl9", "space_group": "C2", "property": "band gap", "method": {"name": "HSE06, without phonons or spin–orbit coupling", "program": "dft", "known_error": "In our tests on 44 magnetic insulators of 3d metals, HSE06 missed the measured gap, mostly an edge of absorption, by 0.7 eV on average, and was usually too wide."}, "notes": ["Coordinates of k are in the reciprocal axes of the conventional cell.", "The remaining notes are on the crystal's structure and ground state.", "r²SCAN+U+rVV10 can choose the wrong magnetic order, or give one to a crystal that really has none.", "With a U, an order of the d orbitals can distort a crystal far more than it really does."], "caution": "The crystal's structure or ground state is in some doubt; see the notes after the results.", "structure": {"cell": {"a": 12.681, "b": 7.462, "c": 9.098, "beta": 91.26}, "sites": [["Cs", "2a", 0, 0, 0], ["Cs", "4c", 0.1669, 0.4873, 0.6726], ["Sr", "2b", 0, 0.9784, 0.5], ["Cr", "4c", 0.1639, 0.4896, 0.1557], ["Cl", "2a", 0, 0.5045, 0], ["Cl", "4c", 0.0843, 0.2424, 0.323], ["Cl", "4c", 0.0896, 0.7162, 0.3139], ["Cl", "4c", 0.179, 0.989, 0.6863], ["Cl", "4c", 0.2424, 0.27, 0.002]], "relaxed_in": "r²SCAN+U+rVV10 (U = 1 eV on Cr)", "starting_structure": "a calculated one from the Alexandria database"}, "values": {"band_gap_eV": 2.47, "gap_type": "direct", "valence_top_at": "zone-boundary point k = (1, 0, 0)", "conduction_bottom_at": "zone-boundary point k = (1, 0, 0)", "least_direct_gap_eV": 2.47, "sizes_of_the_largest_moments_within_atomic_spheres_μB": {"Cr": 3.46}}, "ground_state": {"method": "r²SCAN+U+rVV10", "program": "dft", "energy_above_hull_meV_per_atom": 24, "band_gap_eV": 0.84, "magnetic_order": "ferromagnetic", "kind_of_order_is_decided_in_this_method": false}, "notes_on_the_results": {"notes": ["Both edges belong to the majority spin.", "The remaining notes are on the crystal's structure and ground state.", "The crystal's relaxation began in space group P-3m1 with 15 atoms in the primitive cell, and didn't keep that symmetry.", "The magnetic order is undecided, since the lowest states are too close to rank with confidence."]}, "run_times": {"this_property": ["HSE06 single point with band energies (15 atoms, 18 k-points, bands at 4 k-points, spin-polarised): 55 s on 16 vCPUs (Intel Xeon)."]}}